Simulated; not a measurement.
{"formula": "Cs7Co4Se8", "space_group": "C2/c", "property": "effective masses", "method": {"name": "r²SCAN+rVV10 without spin–orbit coupling or phonons, as the bare bands' conductivity masses, averaged over each edge's carriers at 300 K", "program": "The DFT code and BoltzTraP2 26.3.1"}, "notes": ["A carrier's mass is the harmonic mean over directions.", "The distance to the next band is the least at one k-point, among the states within 0.1 eV of the edge.", "The moments are held in their order, which a real crystal may have lost at 300 K. Another order, even of nearly the same energy, can halve or double a heavy mass.", "Values are capped at 50 mₑ. A heavier mass is only rough, and the interpolation's noise can make it far too light.", "Coordinates of k are in the reciprocal axes of the conventional cell.", "The remaining notes are on the crystal's structure and ground state.", "r²SCAN's large moments can open a gap in a chalcogenide or pnictide of Fe, Co or Ni that is really a metal, as FeSe is, though a real gap may also be over twice as wide.", "r²SCAN+rVV10 can choose the wrong magnetic order, or give one to a crystal that really has none."], "caution": "Some of these results are doubtful; see the notes after them.", "structure": {"cell": {"a": 19.342, "b": 8.747, "c": 17.042, "beta": 117.47}, "sites": [["Cs", "4e", 0, 0.2315, 0.25], ["Cs", "8f", 0.0023, 0.2507, 0.4852], ["Cs", "8f", 0.237, 0.2363, 0.1111], ["Cs", "8f", 0.2406, 0.2456, 0.3616], ["Co", "8f", 0.0584, 0.1631, 0.7259], ["Co", "8f", 0.0596, 0.3726, 0.8335], ["Se", "8f", 0.0776, 0.4318, 0.7033], ["Se", "8f", 0.0798, 0.1036, 0.8759], ["Se", "8f", 0.1343, 0.0093, 0.6851], ["Se", "8f", 0.1403, 0.4743, 0.4513]], "relaxed_in": "r²SCAN+rVV10", "starting_structure": "a calculated one from the Materials Cloud three-dimensional crystals database, as copied in the data set Massive Atomic Diversity"}, "values": {"electron_mass_mₑ": "over 50", "electron_masses_by_direction_mₑ": {"along a": 43, "along b": 46, "normal to the ab plane": "over 50"}, "electron_density_of_states_mass_mₑ": 14, "effective_density_of_conduction_states_at_300_K_per_cm3": 1.3e+21, "conduction_bottom_at": "zone-boundary point k = (0.5, 0.5, 0)", "distance_to_the_next_conduction_band_of_its_spin_eV": 0.0, "hole_mass_mₑ": 47, "hole_masses_by_direction_mₑ": {"along b": 22, "along a": "over 50", "normal to the ab plane": "over 50"}, "hole_density_of_states_mass_mₑ": 8.5, "effective_density_of_valence_states_at_300_K_per_cm3": 6.2e+20, "valence_top_at": "zone-boundary point k = (1, 0, 0)", "distance_to_the_next_valence_band_of_its_spin_eV": 0.14}, "ground_state": {"method": "r²SCAN+rVV10", "program": "dft", "energy_above_hull_meV_per_atom": 0, "magnetic_order": "antiferromagnetic"}, "notes_on_the_results": {"notes": ["Electrons, whose edge lies at the zone-boundary point k = (0.5, 0.5, 0): 42.6 mₑ along a, 45.7 along b and 1200 normal to the ab plane, with a harmonic mean of 65. Their density-of-states mass, with all bands and valleys, is 14.2 mₑ. At the edge's own wavevector, the next band of its spin lies 0.03 eV higher. Among the states within 0.1 eV of the edge, that vertical distance falls to zero.", "Holes, whose edge lies at the zone-boundary point k = (1, 0, 0): 21.8 mₑ along b, 58 along a and 700 normal to the ab plane, with a harmonic mean of 46.6. Their density-of-states mass, with all bands and valleys, is 8.49 mₑ. At the edge's own wavevector, the next band of its spin lies 0.20 eV lower. Among the states within 0.1 eV of the edge, that vertical distance falls to about 0.14 eV.", "HSE06 puts the conduction bottom at zone-boundary point k = (0.5, 0.5, −0.5), so the electrons' masses may differ from these.", "HSE06 puts the valence top at zone-boundary point k = (0, 0, 0.5), so the holes' masses may differ from these.", "The gap of these bands, 0.44 eV, is well under HSE06's, 1.23, but HSE06 can overstate the gaps of such compounds, so either may be the nearer.", "The real crystal may be a metal, without these band edges.", "The interpolation failed our checks on a uniform k-mesh of 48 points, so these masses are from one of 120, with any finer points near the band edges."], "on_the_method": {"known_error": "We have no test on magnets or on bands as narrow as its electrons' and holes', whose masses depend strongly on the functional, and whose real carriers often hop as small polarons."}}, "run_times": {"this_property": ["r²SCAN+rVV10 single point with band energies, 13 runs (38 atoms, 30 k-points, spin-polarised): from 1.8 min (bands at 18 k-points) to 22 min (bands at 160 k-points) on 16 vCPUs, summing to 2.1 h.", "BoltzTraP2, band interpolation and Boltzmann transport, 2 runs (38 atoms, 16 bands): 3 s (27 irreducible k-points) and 4 s (120 irreducible k-points) on 4 vCPUs (Intel Xeon).", "Together these used 34 vCPU-hours."]}}